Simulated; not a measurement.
{"material": "amorphous La₀.₇B₀.₃O₁.₅ on GaAs", "family": "amorphous insulators on silicon, germanium and other cubic channels", "design": {"channel": "GaAs", "host": "La", "guest": "B", "share": 0.3, "nitrogen": 0}, "what": "one periodic stack of amorphous La₀.₇B₀.₃O₁.₅ and GaAs(001), with two interfaces", "formula": "Ga48La35As40B15O87", "method": "A stack is periodic, with two abrupt interfaces on GaAs(001), and has no native oxide, interlayer, hydrogen or fixed charge. Both of the channel's faces end in Ga. The insulator has just enough extra anions to take the electrons of the faces' cut bonds. The insulator was melted and quenched between the faces by the learned potential PET-MAD, with every mass set to 25 u, under restraints that keep the channel whole, its back bonds free of anions, the anions apart and the film unpolarised. Then r²SCAN relaxed it for up to about eight steps at one k-point, with the channel's inner planes held, and lined up the two sides by the potentials at their atoms. The insulator's edges are medians over 6 cells of the glass alone, which PET-MAD quenched and r²SCAN relaxed. They are from PBE0 with 1/ε∞ of exact exchange, in one snapshot of PET-MAD's zero-point and 300 K vibrations. The channel's edges are HSE06's at r²SCAN's lattice, with the valence edge raised as spin–orbit coupling raises r²SCAN's. The code is our DFT code, but for the channel's lattice and spin–orbit shift and the glass's ε∞, which are VASP's.", "check_against_measurements": {"summary": "This method failed its check, against internal photoemission from one group on 12 channels and photoemission from seven groups on silicon. Between channels, a change in the insulator's conduction edge over the channel's valence edge was 0.68 eV off (root mean square), where 0.5 was allowed and predicting no change gives 0.70. A change of insulator was 0.69 eV off for electrons, against 0.64, and 0.87 for holes, against 0.92. Without silica, both were about twice as far off as predicting no change. Against internal photoemission, the conduction edges of insulators other than silica lay 0.5 eV too low on silicon, on average, and 0.5 eV too high on germanium. Barriers for holes were 0.7 eV too high on average, and Al₂O₃'s and HfO₂'s on silicon 0.9 to 2.3 eV too high. Nine of the alloy channels weren't compared, SiGe among them. The channel's gap, which the barrier for electrons subtracts, is unchecked, as are the density, the permittivity and the bonds.", "properties": {}}, "caveats": ["The potential feels no long-range field, and it sets where the ions near the interface end up, and so the interface's dipole. Melting eight pairs again in r²SCAN moved their mean barriers by up to 0.7 eV, and the standard errors leave that out.", "A stack has a gap if r²SCAN gives it over 0.3 eV at its one k-point. The others are averaged in, and the mean is unsound if they are the majority.", "By our own rule, a cell is partly crystallised if its cations' strongest Bragg peak is over half a perfect crystal's. Glassy ones have 0.15 to 0.4 of it, and some lie between.", "The hybrid's gaps of these glasses can miss those of real films by about 2 eV either way. Silica's is 9.9 eV against a measured 8.9 (Afanas'ev and Stesmans, 2000)."], "against_photoemission": "This very pair wasn't compared. In the check's AlLaO₃ on GaAs, the insulator's conduction edge over the channel's valence edge is 0.48 eV above one group's measured value, and the barrier for holes is 0.13 eV below what follows from that group's gap of the insulator. This design may miss by another amount.", "this_stack": {"electron_barrier_ev": 2.317, "hole_barrier_ev": 2.452, "r2scan_gap_at_one_k_point_ev": 1.893}, "mean_of_all_stacks": {"electron_barrier_ev": 2.252, "hole_barrier_ev": 2.517, "percent_with_a_gap": 100.0}, "partly_crystallised": false, "strongest_bragg_peak_of_the_cations": 0.276, "mean_atom_of_the_channel_faces": {"bonds_to_insulator_anions": 1.938, "bonds_to_insulator_cations": 0.0, "bonds_along_the_face": 0.0, "share_with_under_four_bonds": 0.062}, "largest_force_left_ev_angstrom": 0.252, "quench_ps": 13.8, "structure_from_learned_potential": {"lattice_angstrom": [[11.336, 0.0, 0.0], [0.0, 11.336, 0.0], [0.0, 0.0, 32.546]], "sites_fractional": [["Ga", 0.9933, 0.9696, 0.4427], ["Ga", 0.2745, 0.2626, 0.4375], ["Ga", 0.9903, 0.4729, 0.436], ["Ga", 0.2614, 0.7632, 0.4325], ["Ga", 0.467, 0.9812, 0.4286], ["Ga", 0.7881, 0.2646, 0.4488], ["Ga", 0.4752, 0.4625, 0.4197], ["Ga", 0.794, 0.7433, 0.4399], ["As", 0.1302, 0.3666, 0.3939], ["As", 0.3693, 0.1266, 0.388], ["As", 0.1209, 0.8721, 0.391], ["As", 0.374, 0.6252, 0.3905], ["As", 0.6434, 0.3634, 0.3944], ["As", 0.8812, 0.1211, 0.4003], ["As", 0.6317, 0.865, 0.3981], ["As", 0.8858, 0.6157, 0.391], ["Ga", 0.9996, 0.2436, 0.3507], ["Ga", 0.2443, 0.9985, 0.3471], ["Ga", 0.0008, 0.7485, 0.3471], ["Ga", 0.2452, 0.4972, 0.348], ["Ga", 0.5045, 0.2496, 0.3479], ["Ga", 0.7507, 0.0006, 0.3525], ["Ga", 0.5056, 0.7519, 0.349], ["Ga", 0.7494, 0.4993, 0.3484], ["As", 0.125, 0.125, 0.3048], ["As", 0.375, 0.375, 0.3048], ["As", 0.125, 0.625, 0.3048], ["As", 0.375, 0.875, 0.3048], ["As", 0.625, 0.125, 0.3048], ["As", 0.875, 0.375, 0.3048], ["As", 0.625, 0.625, 0.3048], ["As", 0.875, 0.875, 0.3048], ["Ga", 0.0, 0.0, 0.2612], ["Ga", 0.25, 0.25, 0.2612], ["Ga", 0.0, 0.5, 0.2612], ["Ga", 0.25, 0.75, 0.2612], ["Ga", 0.5, 0.0, 0.2612], ["Ga", 0.75, 0.25, 0.2612], ["Ga", 0.5, 0.5, 0.2612], ["Ga", 0.75, 0.75, 0.2612], ["As", 0.125, 0.375, 0.2177], ["As", 0.375, 0.125, 0.2177], ["As", 0.125, 0.875, 0.2177], ["As", 0.375, 0.625, 0.2177], ["As", 0.625, 0.375, 0.2177], ["As", 0.875, 0.125, 0.2177], ["As", 0.625, 0.875, 0.2177], ["As", 0.875, 0.625, 0.2177], ["Ga", 0.0, 0.25, 0.1742], ["Ga", 0.25, 0.0, 0.1742], ["Ga", 0.0, 0.75, 0.1742], ["Ga", 0.25, 0.5, 0.1742], ["Ga", 0.5, 0.25, 0.1742], ["Ga", 0.75, 0.0, 0.1742], ["Ga", 0.5, 0.75, 0.1742], ["Ga", 0.75, 0.5, 0.1742], ["As", 0.125, 0.125, 0.1306], ["As", 0.375, 0.375, 0.1306], ["As", 0.125, 0.625, 0.1306], ["As", 0.375, 0.875, 0.1306], ["As", 0.625, 0.125, 0.1306], ["As", 0.875, 0.375, 0.1306], ["As", 0.625, 0.625, 0.1306], ["As", 0.875, 0.875, 0.1306], ["Ga", 0.0002, 0.004, 0.0879], ["Ga", 0.2561, 0.2487, 0.0859], ["Ga", 0.0016, 0.4969, 0.0856], ["Ga", 0.2485, 0.7507, 0.0866], ["Ga", 0.4943, 0.0029, 0.0887], ["Ga", 0.75, 0.258, 0.0854], ["Ga", 0.4992, 0.4985, 0.0842], ["Ga", 0.7519, 0.7476, 0.0902], ["As", 0.1374, 0.377, 0.0418], ["As", 0.3796, 0.1188, 0.0389], ["As", 0.1196, 0.8772, 0.0436], ["As", 0.3738, 0.6312, 0.0412], ["As", 0.6282, 0.3776, 0.0358], ["As", 0.8925, 0.1431, 0.0442], ["As", 0.6293, 0.8804, 0.0515], ["As", 0.8669, 0.6259, 0.0437], ["Ga", 0.0494, 0.2319, 0.996], ["Ga", 0.2325, 0.0049, 0.9979], ["Ga", 0.9543, 0.7863, 0.0065], ["Ga", 0.2388, 0.5182, 0.9961], ["Ga", 0.5387, 0.208, 0.9965], ["Ga", 0.7523, 0.0121, 0.0132], ["Ga", 0.5241, 0.7525, 0.0068], ["Ga", 0.7327, 0.5414, 0.9927], ["O", 0.8137, 0.004, 0.5412], ["La", 0.9047, 0.9981, 0.7144], ["O", 0.0032, 0.3008, 0.5629], ["O", 0.3749, 0.1395, 0.5547], ["O", 0.952, 0.1031, 0.7724], ["O", 0.7873, 0.4095, 0.5856], ["O", 0.0955, 0.771, 0.743], ["B", 0.8167, 0.9651, 0.6213], ["O", 0.8511, 0.5577, 0.6925], ["La", 0.5881, 0.4348, 0.6048], ["O", 0.1885, 0.8668, 0.5684], ["O", 0.9367, 0.8577, 0.7805], ["O", 0.4153, 0.4064, 0.5531], ["O", 0.8433, 0.0814, 0.6298], ["O", 0.0274, 0.9606, 0.8589], ["La", 0.2619, 0.7187, 0.8569], ["O", 0.2077, 0.2882, 0.8701], ["O", 0.9105, 0.8884, 0.6113], ["O", 0.6145, 0.6622, 0.8861], ["O", 0.797, 0.4995, 0.9433], ["La", 0.2877, 0.8486, 0.6918], ["O", 0.0977, 0.6429, 0.9045], ["O", 0.5327, 0.4501, 0.7941], ["B", 0.2495, 0.2927, 0.741], ["O", 0.0713, 0.6677, 0.5356], ["O", 0.1969, 0.7135, 0.4806], ["La", 0.519, 0.7567, 0.5904], ["O", 0.1122, 0.6095, 0.9779], ["O", 0.141, 0.8849, 0.802], ["O", 0.8714, 0.8693, 0.4648], ["O", 0.6447, 0.7558, 0.5284], ["O", 0.318, 0.6485, 0.7908], ["O", 0.3866, 0.5561, 0.8641], ["O", 0.6271, 0.3526, 0.9025], ["O", 0.7399, 0.3718, 0.7513], ["La", 0.1102, 0.4268, 0.9067], ["O", 0.4808, 0.0507, 0.8763], ["La", 0.5008, 0.2472, 0.5108], ["B", 0.1272, 0.9604, 0.8373], ["O", 0.32, 0.2402, 0.7691], ["B", 0.5228, 0.2922, 0.9062], ["O", 0.1689, 0.9227, 0.6384], ["O", 0.3978, 0.3662, 0.4545], ["O", 0.6077, 0.2221, 0.5754], ["La", 0.9334, 0.4952, 0.5429], ["B", 0.7482, 0.6965, 0.5233], ["O", 0.7996, 0.8521, 0.8912], ["O", 0.4432, 0.2955, 0.8753], ["La", 0.6548, 0.9538, 0.5054], ["O", 0.1447, 0.0671, 0.586], ["La", 0.5832, 0.8667, 0.8959], ["O", 0.7488, 0.6118, 0.8177], ["La", 0.4767, 0.5444, 0.9244], ["O", 0.2205, 0.4711, 0.5684], ["La", 0.9702, 0.8733, 0.5385], ["O", 0.9691, 0.233, 0.6937], ["La", 0.5293, 0.6663, 0.8093], ["O", 0.4966, 0.1129, 0.8058], ["La", 0.2931, 0.9889, 0.5123], ["O", 0.4841, 0.2426, 0.9433], ["La", 0.7079, 0.406, 0.8263], ["O", 0.1369, 0.1128, 0.9701], ["O", 0.1578, 0.3622, 0.7526], ["O", 0.2286, 0.0165, 0.8472], ["O", 0.9912, 0.7581, 0.951], ["O", 0.2686, 0.2731, 0.6989], ["O", 0.6703, 0.1195, 0.98], ["B", 0.3595, 0.5529, 0.6808], ["O", 0.43, 0.9077, 0.7377], ["La", 0.1723, 0.6527, 0.6002], ["B", 0.0193, 0.5019, 0.8235], ["O", 0.2762, 0.9252, 0.9488], ["O", 0.8524, 0.9066, 0.9872], ["O", 0.2494, 0.1993, 0.488], ["La", 0.8187, 0.6497, 0.8872], ["La", 0.6115, 0.8665, 0.7008], ["O", 0.704, 0.9175, 0.6279], ["La", 0.5888, 0.4885, 0.7158], ["O", 0.3528, 0.7345, 0.9273], ["O", 0.3681, 0.5074, 0.7199], ["La", 0.3061, 0.1426, 0.9017], ["O", 0.7755, 0.646, 0.4855], ["B", 0.3399, 0.4967, 0.5625], ["O", 0.9417, 0.4647, 0.8539], ["B", 0.0743, 0.6703, 0.9443], ["La", 0.8365, 0.0335, 0.8288], ["La", 0.1329, 0.131, 0.6614], ["O", 0.8187, 0.816, 0.7003], ["O", 0.8889, 0.3814, 0.467], ["O", 0.8441, 0.1198, 0.9002], ["La", 0.1844, 0.5761, 0.7493], ["O", 0.6506, 0.6343, 0.6212], ["La", 0.8729, 0.3951, 0.654], ["B", 0.3617, 0.8368, 0.9485], ["O", 0.711, 0.2093, 0.4941], ["B", 0.3695, 0.22, 0.6801], ["O", 0.4689, 0.8617, 0.9677], ["O", 0.3746, 0.6106, 0.5704], ["O", 0.0808, 0.9838, 0.4898], ["B", 0.1684, 0.9525, 0.5975], ["O", 0.9899, 0.3053, 0.9504], ["O", 0.476, 0.2102, 0.6973], ["O", 0.7605, 0.2164, 0.811], ["La", 0.3186, 0.0307, 0.7778], ["O", 0.2647, 0.6316, 0.6728], ["O", 0.6372, 0.9801, 0.8354], ["La", 0.8402, 0.6682, 0.7529], ["O", 0.831, 0.6912, 0.5539], ["O", 0.6084, 0.6409, 0.9777], ["O", 0.2922, 0.4558, 0.948], ["B", 0.0534, 0.8374, 0.7748], ["B", 0.1161, 0.6407, 0.4972], ["O", 0.6749, 0.3777, 0.6637], ["O", 0.4471, 0.5278, 0.6538], ["O", 0.9919, 0.5657, 0.6126], ["La", 0.6185, 0.1924, 0.7527], ["La", 0.3375, 0.3952, 0.8228], ["O", 0.4535, 0.8722, 0.6482], ["La", 0.7911, 0.273, 0.9407], ["O", 0.1381, 0.5171, 0.8318], ["O", 0.9818, 0.5186, 0.7833], ["O", 0.5043, 0.9371, 0.5554], ["La", 0.9437, 0.2966, 0.7609], ["O", 0.6249, 0.6836, 0.7399], ["O", 0.0703, 0.5389, 0.4803], ["O", 0.3367, 0.1746, 0.6425], ["O", 0.4932, 0.0604, 0.4779], ["La", 0.9458, 0.9643, 0.9256], ["La", 0.8334, 0.7034, 0.6347], ["La", 0.8182, 0.1974, 0.5639], ["O", 0.3612, 0.8772, 0.4533], ["O", 0.1916, 0.024, 0.716], ["La", 0.2009, 0.2624, 0.5542], ["B", 0.5384, 0.0507, 0.8389], ["O", 0.7146, 0.0298, 0.7314], ["La", 0.5012, 0.0747, 0.6082], ["O", 0.4402, 0.8112, 0.8464]]}, "structure_after_r2scan": {"lattice_angstrom": [[11.336, 0.0, 0.0], [0.0, 11.336, 0.0], [0.0, 0.0, 32.546]], "sites_fractional": [["Ga", 0.9872, 0.9696, 0.4424], ["Ga", 0.2614, 0.2636, 0.4387], ["Ga", 0.9843, 0.4774, 0.4329], ["Ga", 0.2561, 0.7619, 0.4325], ["Ga", 0.4596, 0.9816, 0.4279], ["Ga", 0.7745, 0.2744, 0.4468], ["Ga", 0.4707, 0.465, 0.4198], ["Ga", 0.7847, 0.744, 0.4382], ["As", 0.125, 0.3675, 0.3929], ["As", 0.3632, 0.1291, 0.3884], ["As", 0.1179, 0.8734, 0.391], ["As", 0.3698, 0.6262, 0.39], ["As", 0.6378, 0.367, 0.3926], ["As", 0.8764, 0.1237, 0.4009], ["As", 0.6273, 0.8672, 0.3979], ["As", 0.88, 0.6185, 0.3894], ["Ga", 0.9963, 0.2416, 0.3507], ["Ga", 0.2434, 0.9974, 0.3472], ["Ga", 0.0001, 0.7488, 0.347], ["Ga", 0.2439, 0.4958, 0.3479], ["Ga", 0.5014, 0.2478, 0.348], ["Ga", 0.7504, 0.0012, 0.3529], ["Ga", 0.5044, 0.7514, 0.3491], ["Ga", 0.748, 0.4994, 0.3474], ["As", 0.125, 0.125, 0.3048], ["As", 0.375, 0.375, 0.3048], ["As", 0.125, 0.625, 0.3048], ["As", 0.375, 0.875, 0.3048], ["As", 0.625, 0.125, 0.3048], ["As", 0.875, 0.375, 0.3048], ["As", 0.625, 0.625, 0.3048], ["As", 0.875, 0.875, 0.3048], ["Ga", 0.0, 0.0, 0.2612], ["Ga", 0.25, 0.25, 0.2612], ["Ga", 0.0, 0.5, 0.2612], ["Ga", 0.25, 0.75, 0.2612], ["Ga", 0.5, 0.0, 0.2612], ["Ga", 0.75, 0.25, 0.2612], ["Ga", 0.5, 0.5, 0.2612], ["Ga", 0.75, 0.75, 0.2612], ["As", 0.125, 0.375, 0.2177], ["As", 0.375, 0.125, 0.2177], ["As", 0.125, 0.875, 0.2177], ["As", 0.375, 0.625, 0.2177], ["As", 0.625, 0.375, 0.2177], ["As", 0.875, 0.125, 0.2177], ["As", 0.625, 0.875, 0.2177], ["As", 0.875, 0.625, 0.2177], ["Ga", 0.0, 0.25, 0.1742], ["Ga", 0.25, 0.0, 0.1742], ["Ga", 0.0, 0.75, 0.1742], ["Ga", 0.25, 0.5, 0.1742], ["Ga", 0.5, 0.25, 0.1742], ["Ga", 0.75, 0.0, 0.1742], ["Ga", 0.5, 0.75, 0.1742], ["Ga", 0.75, 0.5, 0.1742], ["As", 0.125, 0.125, 0.1306], ["As", 0.375, 0.375, 0.1306], ["As", 0.125, 0.625, 0.1306], ["As", 0.375, 0.875, 0.1306], ["As", 0.625, 0.125, 0.1306], ["As", 0.875, 0.375, 0.1306], ["As", 0.625, 0.625, 0.1306], ["As", 0.875, 0.875, 0.1306], ["Ga", 0.9998, 0.0051, 0.0885], ["Ga", 0.2574, 0.2475, 0.0856], ["Ga", 0.9987, 0.4985, 0.0855], ["Ga", 0.2496, 0.7503, 0.0872], ["Ga", 0.4961, 0.0013, 0.0881], ["Ga", 0.7502, 0.2579, 0.0849], ["Ga", 0.4981, 0.4983, 0.0838], ["Ga", 0.753, 0.746, 0.089], ["As", 0.1316, 0.3741, 0.0438], ["As", 0.3821, 0.1183, 0.0387], ["As", 0.1231, 0.8798, 0.0459], ["As", 0.3714, 0.6312, 0.041], ["As", 0.6258, 0.3763, 0.0359], ["As", 0.8943, 0.1435, 0.0448], ["As", 0.6296, 0.8778, 0.05], ["As", 0.8683, 0.6259, 0.0415], ["Ga", 0.0501, 0.2312, 0.995], ["Ga", 0.2327, 0.0052, 0.9988], ["Ga", 0.961, 0.7928, 0.0082], ["Ga", 0.2342, 0.5103, 0.9987], ["Ga", 0.5398, 0.2058, 0.9947], ["Ga", 0.7548, 0.0128, 0.0134], ["Ga", 0.5244, 0.7481, 0.0051], ["Ga", 0.7284, 0.5353, 0.9919], ["O", 0.7859, 0.0013, 0.5348], ["La", 0.8608, 0.0076, 0.6957], ["O", 0.9762, 0.304, 0.5665], ["O", 0.3486, 0.1235, 0.555], ["O", 0.9271, 0.0924, 0.7546], ["O", 0.7572, 0.4185, 0.5726], ["O", 0.0861, 0.7446, 0.7453], ["B", 0.7709, 0.9559, 0.6126], ["O", 0.8337, 0.5443, 0.6893], ["La", 0.5649, 0.4174, 0.599], ["O", 0.1504, 0.8724, 0.5738], ["O", 0.9288, 0.8408, 0.7815], ["O", 0.3852, 0.3945, 0.5518], ["O", 0.7788, 0.0741, 0.6218], ["O", 0.0128, 0.9601, 0.854], ["La", 0.2464, 0.7016, 0.8561], ["O", 0.2041, 0.2723, 0.8743], ["O", 0.8751, 0.8907, 0.6077], ["O", 0.5908, 0.6302, 0.8803], ["O", 0.7885, 0.489, 0.9427], ["La", 0.2685, 0.8279, 0.6956], ["O", 0.0732, 0.6432, 0.9018], ["O", 0.508, 0.4422, 0.7959], ["B", 0.2784, 0.2763, 0.7417], ["O", 0.0513, 0.6742, 0.5323], ["O", 0.1918, 0.7219, 0.4819], ["La", 0.4958, 0.7465, 0.5931], ["O", 0.1079, 0.585, 0.9715], ["O", 0.1336, 0.868, 0.8018], ["O", 0.8718, 0.8625, 0.4623], ["O", 0.6125, 0.7277, 0.5293], ["O", 0.2984, 0.6076, 0.7946], ["O", 0.3297, 0.5261, 0.8753], ["O", 0.6221, 0.3435, 0.9006], ["O", 0.7049, 0.3559, 0.7437], ["La", 0.1186, 0.427, 0.9074], ["O", 0.471, 0.0275, 0.8687], ["La", 0.4734, 0.2411, 0.5084], ["B", 0.1177, 0.947, 0.8358], ["O", 0.361, 0.2164, 0.7631], ["B", 0.5208, 0.277, 0.9035], ["O", 0.1321, 0.9132, 0.6461], ["O", 0.3895, 0.3653, 0.4516], ["O", 0.5791, 0.2145, 0.5721], ["La", 0.9176, 0.4948, 0.5368], ["B", 0.7237, 0.6855, 0.5226], ["O", 0.7784, 0.8113, 0.8965], ["O", 0.4454, 0.2722, 0.8716], ["La", 0.6221, 0.929, 0.5082], ["O", 0.1128, 0.0696, 0.5979], ["La", 0.5629, 0.8334, 0.8904], ["O", 0.7359, 0.5944, 0.8112], ["La", 0.4667, 0.5241, 0.9245], ["O", 0.193, 0.4677, 0.5653], ["La", 0.9489, 0.8727, 0.537], ["O", 0.9642, 0.2385, 0.683], ["La", 0.5029, 0.657, 0.7924], ["O", 0.5262, 0.0857, 0.8004], ["La", 0.2775, 0.9753, 0.5136], ["O", 0.4828, 0.2286, 0.9409], ["La", 0.6827, 0.3965, 0.8226], ["O", 0.1479, 0.1191, 0.9714], ["O", 0.1907, 0.3394, 0.7601], ["O", 0.2202, 0.9959, 0.8485], ["O", 0.018, 0.7695, 0.9554], ["O", 0.2783, 0.2819, 0.6984], ["O", 0.6753, 0.1219, 0.98], ["B", 0.3511, 0.5487, 0.6762], ["O", 0.4234, 0.8489, 0.7423], ["La", 0.1521, 0.6502, 0.5989], ["B", 0.0009, 0.4793, 0.8219], ["O", 0.278, 0.9255, 0.9504], ["O", 0.858, 0.9085, 0.9883], ["O", 0.2427, 0.2016, 0.4895], ["La", 0.7998, 0.6171, 0.8834], ["La", 0.5903, 0.8456, 0.6961], ["O", 0.6643, 0.895, 0.6165], ["La", 0.6047, 0.4989, 0.6998], ["O", 0.3528, 0.7409, 0.9226], ["O", 0.3835, 0.5608, 0.7171], ["La", 0.3035, 0.1263, 0.9023], ["O", 0.7574, 0.648, 0.4835], ["B", 0.3137, 0.4882, 0.5613], ["O", 0.9211, 0.4505, 0.8523], ["B", 0.0707, 0.6663, 0.9432], ["La", 0.8355, 0.0365, 0.8188], ["La", 0.1349, 0.1236, 0.6732], ["O", 0.8072, 0.8143, 0.695], ["O", 0.8835, 0.3858, 0.4641], ["O", 0.8349, 0.1074, 0.8952], ["La", 0.1771, 0.5501, 0.7475], ["O", 0.6185, 0.6404, 0.6387], ["La", 0.8757, 0.3901, 0.6409], ["B", 0.362, 0.8372, 0.9473], ["O", 0.6903, 0.2308, 0.4915], ["B", 0.3592, 0.2383, 0.6688], ["O", 0.4712, 0.8566, 0.9659], ["O", 0.3545, 0.5996, 0.5704], ["O", 0.0686, 0.9857, 0.4908], ["B", 0.1313, 0.952, 0.6056], ["O", 0.9896, 0.3039, 0.9499], ["O", 0.4727, 0.2128, 0.6759], ["O", 0.7804, 0.224, 0.8056], ["La", 0.3423, 0.989, 0.7858], ["O", 0.2457, 0.6089, 0.6656], ["O", 0.65, 0.9601, 0.8394], ["La", 0.837, 0.6626, 0.7511], ["O", 0.8073, 0.6865, 0.5529], ["O", 0.6023, 0.6321, 0.9762], ["O", 0.2959, 0.4357, 0.9547], ["B", 0.0442, 0.8196, 0.7753], ["B", 0.1043, 0.6493, 0.4951], ["O", 0.6792, 0.3679, 0.6519], ["O", 0.4201, 0.4845, 0.6504], ["O", 0.9721, 0.5652, 0.6091], ["La", 0.578, 0.1954, 0.7414], ["La", 0.3221, 0.3805, 0.8239], ["O", 0.4217, 0.8668, 0.6484], ["La", 0.7947, 0.263, 0.9352], ["O", 0.1177, 0.4969, 0.831], ["O", 0.9688, 0.4907, 0.7801], ["O", 0.4666, 0.9183, 0.5546], ["La", 0.9067, 0.2939, 0.7523], ["O", 0.632, 0.6797, 0.7357], ["O", 0.0632, 0.55, 0.4756], ["O", 0.3021, 0.2038, 0.6334], ["O", 0.4832, 0.0537, 0.4783], ["La", 0.917, 0.9379, 0.919], ["La", 0.8136, 0.6973, 0.633], ["La", 0.788, 0.1979, 0.5582], ["O", 0.3576, 0.8745, 0.4524], ["O", 0.2273, 0.0116, 0.7226], ["La", 0.1803, 0.2532, 0.5614], ["B", 0.5509, 0.0296, 0.8369], ["O", 0.6725, 0.0301, 0.7164], ["La", 0.4736, 0.0699, 0.6085], ["O", 0.4206, 0.799, 0.8354]]}, "definitions": "The barrier for holes is the channel's valence edge less the insulator's, and that for electrons is the insulator's conduction edge less the channel's. By our own rule, the glass's valence edge passes over one filled level for every 20 anions, which in oxides usually puts it 0.2 to 0.7 eV under the highest, and with nitrogen can put it further. Its conduction edge passes over up to as many empty levels that are spread over fewer than ten atoms.", "run_times": ["r²SCAN and HSE06 on the channel's crystal in our DFT code (8 atoms): 46 s on 16 vCPUs (Intel Xeon).", "melt, quench and vibrations of the glass with PET-MAD, 6 runs (100 atoms): 1,218 to 2,133 s each on 4 vCPUs (AMD EPYC, Intel Xeon).", "r²SCAN relaxation of the glass in our DFT code, 6 runs (100 atoms): 133 to 934 s each on 16 vCPUs (AMD EPYC, Intel Xeon).", "levels of the glass in our DFT code, once with HSE06 and twice with dielectric-dependent PBE0, 6 runs (100 atoms): 219 to 405 s each on 16 vCPUs (AMD EPYC, Intel Xeon).", "melt and quench of the insulator on the channel with PET-MAD, 10 runs (225 atoms): 486 to 1,730 s each on 16 vCPUs (AMD EPYC, Intel Xeon).", "r²SCAN relaxation of the stack in our DFT code, 10 runs (225 atoms): 354 to 551 s each on 16 vCPUs (AMD EPYC)."]}